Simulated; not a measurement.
{"formula": "Rh6Ir2Cu", "space_group": "C2/m", "property": "Bader charges", "method": {"name": "r²SCAN, with Bader's analysis of the density", "program": "our DFT code", "known_error": "In our tests on over 100 crystals, our DFT code's and VASP's mean charges of an element differed by 0.01 e in the median, and by about 0.3 e at most, in perchlorates, where our DFT code's match a calculation with all the electrons."}, "notes": ["Sites are numbered by element in the order of the structure's list, and are given only where an element's atoms differ by 0.05 e or more.", "A Bader charge is not an oxidation state: in a salt it's usually smaller, and in an alloy it also counts how the atoms share the space.", "Our own script averages the atoms' charges, and gives any maximum of the density on a bond between two like atoms of a non-metal or metalloid to those atoms.", "Electrons between the atoms, as in an electride, count as an atom's unless the density has a maximum there.", "The values leave out spin–orbit coupling."], "values": {"mean_charges_e": {"Rh": 0.01, "Ir": -0.18, "Cu": 0.28}, "charges_of_unlike_sites_e": {"Rh1": 0.01, "Rh2": 0.04, "Rh3": -0.01}, "mean_basin_volumes_Å3": {"Rh": 13.6, "Ir": 15.6, "Cu": 10.1}}, "structure": {"cell": {"a": 8.473, "b": 3.788, "c": 8.05, "beta": 108.4}, "sites": [["Rh", "4i", 0.001, 0, 0.331], ["Rh", "4i", 0.3324, 0, 0.4437], ["Rh", "4i", 0.3341, 0, 0.1076], ["Ir", "4i", 0.3301, 0, 0.7769], ["Cu", "2a", 0, 0, 0]], "relaxed_in": "r²SCAN", "starting_structure": "a calculated one from the Alexandria database"}, "ground_state": {"method": "r²SCAN", "program": "our DFT code", "energy_above_hull_meV_per_atom": 32, "magnetic_order": "none"}, "run_times": {"this_property": ["Our DFT code, r²SCAN single point with Bader charges (9 atoms, 768 k-points): 22 s on 16 vCPUs (Intel Xeon)."]}}